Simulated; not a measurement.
{"material": "amorphous SiO₂/largely crystalline HfO₂ with an oxide layer of Gd, at 10.9×10¹⁴ cations/cm²", "family": "thinner and thicker dipole layers between amorphous silica and largely crystalline hafnia", "design": {"dopant": "Gd", "codopant": null, "share": 50, "cations": 12}, "added_cations_1e14_per_cm2": {"Gd": 10.88}, "method": "Learned potentials made this structure. NEP89 quenched the two films, and PET-MAD relaxed them, and then, with every mass set to 25 u, melted the middle of the stack at 5000 K, held it at 3200 K for 4.5 ps, cooled it to 1400 K in 9 ps and then to 100 K, and relaxed it. r²SCAN in VASP at 420 eV (PAW, Γ point, dipole correction) then relaxed it for up to 12 steps, towards 0.12 eV/Å. Atoms tagged 0 stayed where the potentials put them, and those tagged 2 moved as one body. A threshold shift is the vacuum step of a blank, which is the same stack with a layer of HfO₂, less this stack's. The learned potential is poor for open 4f shells, so it melted Y in place of Gd, and only the DFT relaxation tells the two apart. There Gd is trivalent, with its 4f electrons held in the core, so their levels are left out of the gap. Our DFT code has no PAW file of Eu, Gd or Yb with 4f in the core, so VASP calculated these cells. The undoped ones are our DFT code's. The blank's layer has as many cations as this one. What HSE06 adds to the blank is taken from a blank with eight. No cell was tested for whether bonds still join the silica to the hafnia.", "check_against_measurements": "At this dose the method failed its check. With La, Al and Y, mean shifts from the blank were 0.37 V off, where predicting no shift gives 0.29, though the three came out in the measured order. From the stack with no layer, which wasn't the check's zero, they were 0.20 V off. The measured values were interpolated or scaled from other doses, and the other elements and quantities are unchecked at this one. Measured with Gd alone, in other stacks: about −0.35 V from a cap of unknown dose, though +0.11 V without the gate's silicon overlayer (Caraveo-Frescas et al., Applied Physics Letters, 2012).", "limits": "There is no silicon channel, gate metal or fixed charge, and the layer was put at the interface by hand. The potentials have no explicit long-range electrostatics. PET-MAD's energies favour large dipoles more than r²SCAN's do, so it probably exaggerates differences between layers. The slab's free faces can set its gap. The melt's height is fixed by an assumed volume for each oxide, which the added thickness mostly repeats.", "note": "This is one small glass. Its step scatters from glass to glass by 0.6 to 1.2 V, depending on the layer, so only the mean of many is a prediction. A state's shares are of its weight inside VASP's PAW spheres, and another division would give other shares.", "zero_of_the_shifts": "The blank only adds HfO₂ to HfO₂, which should shift nothing, yet its vacuum step lies 0.41 ± 0.05 V from that of the stack with no layer, for an unknown cause. So the zero of these shifts is unsure by about that much, and those from the blank were mostly more negative than the measured ones.", "threshold_shift_of_all_cells_V": {"mean": -0.701, "standard_error": 0.078, "cells": 128, "mean_from_the_stack_with_no_layer": -0.291}, "r2SCAN": {"vacuum_step_hafnia_less_silica_eV": -1.096, "slab_gap_eV": 4.116, "highest_filled_state_shares": {"Si": 0.0, "O": 0.89, "Hf": 0.0, "Gd": 0.1}, "lowest_empty_state_shares": {"Si": 0.0, "O": 0.18, "Hf": 0.8, "Gd": 0.02}, "threshold_shift_V": -0.219, "largest_force_left_eV_per_angstrom": 0.258, "dopants": {"Gd": {"effective_coordination_number": 5.13, "oxygen_bond_angstrom": 2.286, "share_of_its_oxygens_on_Si": 0.42, "share_of_its_oxygens_on_Hf": 0.5}}, "Si_O_Si_bridges": 41, "oxygens_on_one_Si": 15, "O_O_bonds": 0}, "structure_from_the_learned_potentials": {"cell_angstrom": [10.5, 10.5, 31.0], "elements": "Si Si Si Si O Si O O O O O O O O Si O Si O O O O Si Si O Si O Si Si O Si O Si O O Si O O Si Si O Si O O O Si O Si O O O O O O O O Si O O O Si O O O O O O Si O O O Si O O O O Hf Hf Hf O O Hf O Hf O Hf O O Hf O O Hf Hf O O Hf Hf O O Hf Hf O O O O Hf O O Hf O Hf O O Hf O O O O O O O Hf O O O O Hf Hf O O O O O Hf Hf O O O O O O O O Hf Hf Gd O O O O O O O Gd O Gd Gd Gd O O Gd O Gd Gd O O Gd O Gd Gd O O O Gd O", "tags": "101101010100101010011001100100000010100100011100110111110010110101011110122222222111122111122121111111221112212121212212111211212211122212122222111111111111111111111111111111", "positions_angstrom": [[1.97, 7.165, 12.405], [0.029, 0.477, 6.471], [8.031, 4.503, 13.76], [2.264, 2.291, 10.142], [0.359, 4.674, 5.831], [7.536, 2.642, 11.185], [9.82, 3.483, 7.854], [5.644, 10.299, 10.221], [0.684, 6.24, 8.041], [7.413, 8.92, 11.855], [0.181, 1.954, 5.819], [3.672, 9.9, 8.123], [9.683, 7.818, 10.146], [10.15, 7.222, 5.842], [4.91, 3.708, 9.741], [7.643, 7.976, 5.92], [10.142, 6.476, 9.392], [6.54, 6.491, 7.718], [8.519, 3.264, 5.551], [2.546, 8.893, 15.517], [5.001, 7.524, 15.148], [5.299, 6.483, 8.73], [2.772, 0.63, 7.521], [6.893, 4.122, 14.851], [7.208, 10.13, 10.859], [7.267, 3.893, 7.773], [9.726, 9.904, 8.992], [3.272, 2.516, 15.614], [4.418, 3.445, 8.222], [9.18, 8.419, 6.347], [9.658, 9.838, 5.671], [4.358, 3.107, 6.652], [4.987, 6.878, 5.64], [2.139, 1.494, 8.749], [1.226, 4.708, 11.358], [1.559, 10.446, 6.679], [0.669, 6.94, 13.395], [0.732, 6.16, 6.411], [6.57, 6.749, 6.13], [4.984, 7.94, 9.444], [3.713, 6.039, 6.302], [9.44, 8.628, 7.966], [3.912, 6.239, 7.906], [3.748, 2.879, 10.579], [4.367, 9.443, 9.584], [2.737, 6.246, 15.524], [8.556, 4.02, 8.728], [9.779, 0.637, 7.915], [8.068, 5.974, 13.177], [2.442, 5.746, 11.716], [2.232, 6.563, 5.91], [1.398, 3.634, 10.15], [5.306, 5.288, 9.84], [8.811, 8.657, 14.407], [8.587, 3.069, 10.041], [1.557, 9.907, 11.257], [7.074, 5.351, 5.48], [8.817, 5.601, 9.051], [6.12, 2.973, 10.484], [9.993, 3.36, 6.242], [0.083, 5.666, 10.778], [3.276, 9.886, 10.772], [3.708, 4.437, 5.954], [0.496, 10.129, 10.006], [3.584, 1.677, 6.563], [1.674, 3.021, 15.626], [7.146, 3.866, 6.148], [3.29, 1.864, 14.07], [1.56, 8.231, 11.287], [8.292, 10.21, 9.69], [3.406, 7.605, 14.895], [5.812, 2.971, 5.918], [4.43, 6.468, 17.89], [0.768, 6.613, 25.467], [7.772, 6.612, 25.46], [4.271, 10.494, 23.99], [6.02, 2.658, 25.09], [7.771, 10.496, 23.991], [6.021, 4.129, 23.698], [9.523, 6.657, 23.505], [9.52, 2.658, 25.097], [6.63, 9.921, 18.976], [5.643, 0.738, 17.701], [0.577, 2.584, 20.575], [5.588, 7.951, 18.51], [6.022, 6.656, 23.504], [9.521, 4.129, 23.706], [1.968, 4.068, 20.558], [3.645, 1.281, 16.731], [4.733, 7.618, 20.529], [8.165, 9.272, 20.039], [7.771, 5.244, 23.987], [7.767, 3.806, 25.517], [9.907, 8.12, 20.991], [0.771, 5.246, 23.993], [7.689, 3.734, 19.094], [4.349, 0.329, 21.81], [7.184, 7.406, 19.943], [2.54, 9.957, 17.25], [2.544, 0.806, 21.234], [1.987, 0.44, 19.223], [2.195, 6.126, 20.033], [2.517, 1.409, 23.508], [2.52, 9.382, 23.706], [9.489, 1.436, 21.393], [6.862, 0.63, 16.2], [2.23, 8.964, 20.956], [0.769, 10.496, 23.993], [6.022, 1.406, 23.507], [6.006, 6.119, 21.257], [2.517, 6.66, 23.509], [6.109, 2.179, 18.952], [4.271, 5.244, 23.989], [4.489, 9.512, 17.778], [4.272, 6.611, 25.463], [7.999, 2.665, 20.908], [9.52, 9.38, 23.701], [4.272, 3.803, 25.516], [0.702, 0.248, 21.909], [6.022, 9.378, 23.7], [9.569, 6.199, 21.293], [9.686, 0.288, 19.7], [7.822, 5.554, 21.959], [0.77, 1.363, 25.468], [8.986, 2.667, 17.796], [0.64, 9.23, 19.684], [2.52, 2.658, 25.093], [3.391, 2.677, 20.917], [7.769, 9.054, 25.518], [0.768, 9.056, 25.518], [0.71, 5.203, 21.868], [6.895, 7.695, 17.01], [2.998, 7.217, 21.417], [2.519, 7.908, 25.094], [4.271, 9.053, 25.517], [0.771, 3.806, 25.52], [1.788, 3.952, 18.605], [7.771, 1.363, 25.467], [7.198, 4.947, 17.6], [4.27, 1.361, 25.462], [2.521, 4.13, 23.704], [9.52, 1.409, 23.511], [6.021, 7.906, 25.09], [9.52, 7.907, 25.091], [8.78, 6.616, 17.717], [9.8, 1.137, 14.628], [3.208, 7.695, 13.285], [4.276, 3.7, 15.965], [1.742, 8.358, 18.225], [7.856, 3.406, 12.542], [0.81, 0.292, 16.775], [7.987, 10.47, 21.734], [5.536, 5.438, 16.181], [9.445, 8.53, 18.579], [0.777, 5.173, 14.855], [5.698, 2.233, 21.242], [9.112, 7.598, 12.306], [7.332, 1.092, 11.632], [1.038, 10.144, 12.849], [2.179, 6.122, 17.791], [4.164, 5.474, 21.92], [4.45, 0.854, 12.406], [0.581, 2.083, 18.201], [6.075, 4.432, 20.285], [9.146, 5.255, 19.553], [8.33, 2.332, 15.705], [1.921, 1.305, 11.395], [6.692, 9.057, 14.905], [0.12, 9.616, 14.884], [0.162, 6.03, 16.747], [5.433, 10.236, 13.682], [0.901, 3.949, 12.741], [1.024, 1.938, 13.546], [9.381, 4.041, 14.595]]}, "structure_after_r2SCAN": {"cell_angstrom": [10.5, 10.5, 31.0], "elements": "Si Si Si Si O Si O O O O O O O O Si O Si O O O O Si Si O Si O Si Si O Si O Si O O Si O O Si Si O Si O O O Si O Si O O O O O O O O Si O O O Si O O O O O O Si O O O Si O O O O Hf Hf Hf O O Hf O Hf O Hf O O Hf O O Hf Hf O O Hf Hf O O Hf Hf O O O O Hf O O Hf O Hf O O Hf O O O O O O O Hf O O O O Hf Hf O O O O O Hf Hf O O O O O O O O Hf Hf Gd O O O O O O O Gd O Gd Gd Gd O O Gd O Gd Gd O O Gd O Gd Gd O O O Gd O", "tags": "101101010100101010011001100100000010100100011100110111110010110101011110122222222111122111122121111111221112212121212212111211212211122212122222111111111111111111111111111111", "positions_angstrom": [[2.151, 7.173, 12.079], [0.029, 0.477, 6.471], [8.262, 4.27, 13.706], [2.203, 2.34, 10.093], [0.359, 4.674, 5.831], [7.51, 2.592, 11.118], [9.82, 3.483, 7.854], [5.729, 10.243, 10.173], [0.684, 6.24, 8.041], [7.48, 8.891, 11.937], [0.181, 1.954, 5.819], [3.672, 9.9, 8.123], [9.731, 7.837, 10.115], [10.15, 7.222, 5.842], [4.876, 3.723, 9.748], [7.643, 7.976, 5.92], [10.15, 6.487, 9.363], [6.54, 6.491, 7.718], [8.519, 3.264, 5.551], [2.934, 8.799, 15.175], [5.312, 7.386, 14.686], [5.299, 6.483, 8.73], [2.772, 0.63, 7.521], [7.139, 3.688, 14.71], [7.237, 10.079, 10.902], [7.267, 3.893, 7.773], [9.726, 9.904, 8.992], [3.518, 2.552, 15.449], [4.418, 3.445, 8.222], [9.18, 8.419, 6.347], [9.658, 9.838, 5.671], [4.358, 3.107, 6.652], [4.987, 6.878, 5.64], [2.139, 1.494, 8.749], [1.278, 4.703, 11.173], [1.559, 10.446, 6.679], [0.903, 6.974, 13.152], [0.732, 6.16, 6.411], [6.57, 6.749, 6.13], [4.983, 7.93, 9.448], [3.713, 6.039, 6.302], [9.44, 8.628, 7.966], [3.912, 6.239, 7.906], [3.648, 2.994, 10.559], [4.409, 9.448, 9.554], [3.028, 6.173, 15.101], [8.556, 4.02, 8.728], [9.779, 0.637, 7.915], [8.229, 5.835, 13.443], [2.52, 5.736, 11.364], [2.232, 6.563, 5.91], [1.308, 3.66, 9.929], [5.354, 5.279, 9.833], [9.071, 8.451, 14.235], [8.494, 2.934, 9.907], [1.651, 9.914, 11.118], [7.074, 5.351, 5.48], [8.817, 5.601, 9.051], [6.015, 2.912, 10.571], [9.993, 3.36, 6.242], [0.048, 5.666, 10.777], [3.351, 10.006, 10.703], [3.708, 4.437, 5.954], [0.531, 10.143, 9.933], [3.584, 1.677, 6.563], [1.898, 3.006, 15.582], [7.146, 3.866, 6.148], [3.462, 1.95, 13.912], [1.74, 8.236, 10.964], [8.33, 10.195, 9.75], [3.719, 7.519, 14.479], [5.812, 2.971, 5.918], [4.79, 6.442, 17.532], [1.16, 6.489, 24.976], [8.163, 6.489, 24.969], [4.663, 10.37, 23.499], [6.412, 2.535, 24.599], [8.162, 10.372, 23.5], [6.412, 4.005, 23.207], [9.915, 6.534, 23.014], [9.912, 2.534, 24.606], [6.937, 9.877, 18.618], [5.903, 0.682, 17.373], [1.146, 2.481, 20.295], [5.928, 7.937, 18.147], [6.414, 6.533, 23.014], [9.913, 4.005, 23.215], [2.476, 4.047, 20.223], [3.949, 1.294, 16.505], [5.135, 7.555, 20.132], [8.524, 9.248, 19.602], [8.163, 5.12, 23.496], [8.158, 3.682, 25.027], [10.259, 8.043, 20.512], [1.163, 5.122, 23.502], [8.126, 3.705, 18.719], [4.704, 0.221, 21.353], [7.563, 7.359, 19.488], [2.891, 9.89, 16.869], [2.915, 0.781, 20.787], [2.346, 0.372, 18.797], [2.526, 6.142, 19.695], [2.909, 1.286, 23.017], [2.911, 9.258, 23.215], [9.933, 1.398, 20.941], [7.044, 0.457, 15.868], [2.634, 8.909, 20.485], [1.16, 10.372, 23.502], [6.414, 1.282, 23.016], [6.396, 6.039, 20.8], [2.909, 6.536, 23.018], [6.62, 2.117, 18.49], [4.662, 5.121, 23.498], [4.798, 9.448, 17.417], [4.664, 6.487, 24.972], [8.467, 2.65, 20.52], [9.912, 9.257, 23.21], [4.663, 3.68, 25.025], [1.082, 0.1, 21.424], [6.413, 9.254, 23.21], [9.974, 6.125, 20.852], [10.06, 0.257, 19.289], [8.214, 5.495, 21.49], [1.162, 1.24, 24.977], [9.436, 2.609, 17.559], [0.996, 9.209, 19.305], [2.912, 2.534, 24.602], [3.871, 2.595, 20.458], [8.161, 8.931, 25.027], [1.159, 8.932, 25.028], [1.073, 5.079, 21.426], [7.153, 7.633, 16.618], [3.403, 7.215, 21.016], [2.911, 7.785, 24.603], [4.663, 8.929, 25.026], [1.163, 3.682, 25.029], [2.234, 3.968, 18.304], [8.163, 1.239, 24.976], [7.604, 4.88, 17.217], [4.662, 1.238, 24.971], [2.912, 4.007, 23.213], [9.912, 1.285, 23.02], [6.413, 7.783, 24.599], [9.911, 7.783, 24.6], [9.081, 6.63, 17.34], [9.941, 0.871, 14.435], [3.462, 7.642, 12.877], [4.475, 3.767, 15.779], [2.026, 8.334, 17.814], [8.039, 3.476, 12.305], [1.245, 0.3, 16.295], [8.377, 10.43, 21.294], [5.915, 5.402, 15.826], [9.762, 8.6, 18.119], [1.039, 5.142, 14.58], [6.14, 2.132, 20.803], [9.194, 7.404, 12.268], [7.315, 1.068, 11.652], [1.252, 10.038, 12.719], [2.563, 6.083, 17.426], [4.529, 5.368, 21.432], [4.574, 0.973, 12.242], [1.076, 2.098, 17.764], [6.477, 4.355, 19.859], [9.554, 5.214, 19.135], [8.582, 2.08, 15.588], [1.858, 1.341, 11.316], [6.9, 9.001, 14.507], [0.433, 9.356, 14.669], [0.486, 6.088, 16.407], [5.44, 10.198, 13.476], [1.104, 3.893, 12.536], [1.128, 1.872, 13.506], [9.682, 3.753, 14.369]]}, "run_times": ["melt and quench of 2 cells with the learned potential PET-MAD, 64 runs (174 atoms): 2,160 to 6,438 s each on 4 vCPUs (AMD EPYC, Intel Xeon).", "r²SCAN relaxation in VASP, 128 runs (174 atoms): 1,332 to 7,507 s each on 16 vCPUs (AMD EPYC, Intel Xeon).", "HSE06 single point in VASP, 4 runs (174 atoms): 1,498 to 1,744 s each on 16 vCPUs (AMD EPYC)."]}